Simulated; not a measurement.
{"series": "Selective deposition: PhNMe₂ [N,N-dimethylaniline] on each surface", "what_changes": "the surface", "about": "These values are gathered from the members' own records, and the series may have further members that aren't given here. A pair of members is compared in the methods that have both. The methods disagree on it if two put it in opposite orders, each by more than any stated margin, and it's otherwise too close to tell if one is within that margin. Signs are counted likewise. A percentage is null where the mean size is within the margin. Agreement between methods doesn't show that they're right.", "quantities": [{"quantity": "the whole molecule's adsorption energy, in eV", "methods_and_checks": ["Plane-wave PAW DFT on slabs in the DFT code. Learned potentials proposed the structures, r²SCAN+rVV10 converged them, and any other method is a single point on those. Energies have no zero-point terms. The fastest of the searched reactions is taken for each member, by transition-state theory at 250 °C and 10 Pa, so its sort can change along the series. No rate can exceed the gas's collisions with a site. A star marks what is bound to the surface, and an amorphous face is one small patch, whose sites may not be typical. A product can fall back until its by-product leaves, or until a further step uses it up, which is assumed to take a second. An H atom that splits off an arriving molecule on a metal is assumed not to return. This method's transition states missed our check against measurements: r²SCAN+rVV10 put 18 of 19, mostly of small molecules on silicon and metals, lower against the gas than experiments do, and was off by 0.38 eV on average (76% of their mean size, or 3.7 decades in a rate at 250 °C), and rev-vdW-DF2 by 0.30 eV (59%). A second check judged r²SCAN+rVV10's mean errors by pass marks that we fixed beforehand. Its measurements are mostly of small molecules, and its desorptions mostly of weakly bound ones, near 200 K. The 55 free-energy barriers to desorption from metals were 22% off, mostly too high, which passes, but is no better than guessing one value for all (rev-vdW-DF2 was 30% off, mostly too low, and misses). Without Au and Ag r²SCAN+rVV10's error is 32%, which would miss. The 31 on bare oxides and graphite were 18% off, which passes (rev-vdW-DF2 was 29% off, and misses). The 20 prefactors of desorption were 1.5 decades off, mostly too high, which only just passes, but is no better than guessing one value for all. The 16 free-energy barriers to a first reaction on metals were 26% off, mostly too low, which misses (rev-vdW-DF2 was 26% off, mostly too low, and misses). The 14 free-energy barriers to a layer's decomposition on metals were 51% off, mostly too high, which misses, and is no better than guessing one value for all (rev-vdW-DF2 was 50% off, and misses). The worst was four times too high, in a perfect layer that left its fragments no free site, and 3 more layers gave no value. The 10 chances that a precursor reacts at a collision were 4.2 decades off, too high in 8, which misses, and is no better than guessing one value for all (rev-vdW-DF2 was 4.0 decades off, too high in 8, and misses). About half of those references are our estimates from the dose that saturates a face, whereas the calculation is for its best site. The 12 chances that H₂ or CH₄ reacts at a collision with a metal were 1.6 decades off, too high in 12, which passes (rev-vdW-DF2 was 1.0 decades off, too high in 10, and passes). The 43 full layers' densities were 27% off, which misses. On metals the outcome was right for 42 of 43 molecules that react on heating, and 18 of 27 that leave whole, which misses. Another 5 of its slowest cases hadn't ended. No rate was checked for a precursor of Mo, Ru or Hf, on a native oxide, or for any precursor on a layer. These are calculated steps on ideal slabs, and no forecast of whether or where a film grows, even where the methods agree. A rule that we built on such steps called 22 of 50 published cases of selective deposition rightly (44%), where always saying “no selectivity” gets 25."], "members": [{"member": "amorphous Al₂O₃ with 7.2 OH per nm²", "r²SCAN+rVV10": -1.4, "rev-vdW-DF2": -1.26, "optB88-vdW": -1.54, "HSE06-D3(BJ)": -1.43, "ωB97M-V": -1.58}, {"member": "amorphous HfO₂ with 6.7 OH per nm²", "r²SCAN+rVV10": -1.23, "rev-vdW-DF2": -0.96, "optB88-vdW": -1.25, "HSE06-D3(BJ)": -1.33, "ωB97M-V": -1.39}, {"member": "amorphous SiO₂ with 4.1 OH per nm²", "r²SCAN+rVV10": -1.1, "rev-vdW-DF2": -1.02, "optB88-vdW": -1.33, "HSE06-D3(BJ)": -1.19, "ωB97M-V": -1.12}, {"member": "amorphous Si₃N₄ with 4.3 NH₂ and 4.3 NH per nm²", "r²SCAN+rVV10": -0.8, "rev-vdW-DF2": -0.71, "optB88-vdW": -0.93, "HSE06-D3(BJ)": -0.9, "ωB97M-V": -0.9}, {"member": "bare Cu(111)", "r²SCAN+rVV10": -1.32, "rev-vdW-DF2": -0.96, "optB88-vdW": -1.09}, {"member": "bare Mo(110)", "r²SCAN+rVV10": -3.58, "rev-vdW-DF2": -3.22, "optB88-vdW": -3.03}, {"member": "bare Ru(0001)", "r²SCAN+rVV10": -3.63, "rev-vdW-DF2": -3.11, "optB88-vdW": -2.86}, {"member": "bare TiN(100)", "r²SCAN+rVV10": -1.44, "rev-vdW-DF2": -1.21, "optB88-vdW": -1.41}, {"member": "bare W(110)", "r²SCAN+rVV10": -3.79, "rev-vdW-DF2": -3.26, "optB88-vdW": -2.99}, {"member": "methylated amorphous SiO₂ (a model of SiOCH), with 2.8 Si–CH₃ and 1.4 OH per nm²", "r²SCAN+rVV10": -0.89, "rev-vdW-DF2": -0.84, "optB88-vdW": -1.11, "HSE06-D3(BJ)": -0.98, "ωB97M-V": -0.98}], "agreement": {"margin": 0.03, "all methods": {"on_each_member's_sign": {"agree": 10, "disagree": 0}, "on_each_pair's_order": {"agree": 38, "disagree": 6, "too_close_to_tell": 1}}, "rev-vdW-DF2 against r²SCAN+rVV10": {"on_each_member's_sign": {"agree": 10, "disagree": 0}, "on_each_pair's_order": {"agree": 40, "disagree": 4, "too_close_to_tell": 1}, "mean_difference": 0.263, "mean_absolute_difference_as_percent_of_the_mean_size": 13.7, "mean_absolute_difference_in_changes_between_members_as_percent_of_their_mean_size": 16.0}, "optB88-vdW against r²SCAN+rVV10": {"on_each_member's_sign": {"agree": 10, "disagree": 0}, "on_each_pair's_order": {"agree": 38, "disagree": 6, "too_close_to_tell": 1}, "mean_difference": 0.164, "mean_absolute_difference_as_percent_of_the_mean_size": 16.3, "mean_absolute_difference_in_changes_between_members_as_percent_of_their_mean_size": 35.1}, "HSE06-D3(BJ) against r²SCAN+rVV10": {"on_each_member's_sign": {"agree": 5, "disagree": 0}, "on_each_pair's_order": {"agree": 10, "disagree": 0}, "mean_difference": -0.082, "mean_absolute_difference_as_percent_of_the_mean_size": 7.6, "mean_absolute_difference_in_changes_between_members_as_percent_of_their_mean_size": 9.7}, "ωB97M-V against r²SCAN+rVV10": {"on_each_member's_sign": {"agree": 5, "disagree": 0}, "on_each_pair's_order": {"agree": 10, "disagree": 0}, "mean_difference": -0.11, "mean_absolute_difference_as_percent_of_the_mean_size": 10.1, "mean_absolute_difference_in_changes_between_members_as_percent_of_their_mean_size": 25.3}}}, {"quantity": "the energy of the fastest reaction's top, from the reactants, in eV", "methods_and_checks": ["Plane-wave PAW DFT on slabs in the DFT code. Learned potentials proposed the structures, r²SCAN+rVV10 converged them, and any other method is a single point on those. Energies have no zero-point terms. The fastest of the searched reactions is taken for each member, by transition-state theory at 250 °C and 10 Pa, so its sort can change along the series. No rate can exceed the gas's collisions with a site. A star marks what is bound to the surface, and an amorphous face is one small patch, whose sites may not be typical. A product can fall back until its by-product leaves, or until a further step uses it up, which is assumed to take a second. An H atom that splits off an arriving molecule on a metal is assumed not to return. This method's transition states missed our check against measurements: r²SCAN+rVV10 put 18 of 19, mostly of small molecules on silicon and metals, lower against the gas than experiments do, and was off by 0.38 eV on average (76% of their mean size, or 3.7 decades in a rate at 250 °C), and rev-vdW-DF2 by 0.30 eV (59%). A second check judged r²SCAN+rVV10's mean errors by pass marks that we fixed beforehand. Its measurements are mostly of small molecules, and its desorptions mostly of weakly bound ones, near 200 K. The 55 free-energy barriers to desorption from metals were 22% off, mostly too high, which passes, but is no better than guessing one value for all (rev-vdW-DF2 was 30% off, mostly too low, and misses). Without Au and Ag r²SCAN+rVV10's error is 32%, which would miss. The 31 on bare oxides and graphite were 18% off, which passes (rev-vdW-DF2 was 29% off, and misses). The 20 prefactors of desorption were 1.5 decades off, mostly too high, which only just passes, but is no better than guessing one value for all. The 16 free-energy barriers to a first reaction on metals were 26% off, mostly too low, which misses (rev-vdW-DF2 was 26% off, mostly too low, and misses). The 14 free-energy barriers to a layer's decomposition on metals were 51% off, mostly too high, which misses, and is no better than guessing one value for all (rev-vdW-DF2 was 50% off, and misses). The worst was four times too high, in a perfect layer that left its fragments no free site, and 3 more layers gave no value. The 10 chances that a precursor reacts at a collision were 4.2 decades off, too high in 8, which misses, and is no better than guessing one value for all (rev-vdW-DF2 was 4.0 decades off, too high in 8, and misses). About half of those references are our estimates from the dose that saturates a face, whereas the calculation is for its best site. The 12 chances that H₂ or CH₄ reacts at a collision with a metal were 1.6 decades off, too high in 12, which passes (rev-vdW-DF2 was 1.0 decades off, too high in 10, and passes). The 43 full layers' densities were 27% off, which misses. On metals the outcome was right for 42 of 43 molecules that react on heating, and 18 of 27 that leave whole, which misses. Another 5 of its slowest cases hadn't ended. No rate was checked for a precursor of Mo, Ru or Hf, on a native oxide, or for any precursor on a layer. These are calculated steps on ideal slabs, and no forecast of whether or where a film grows, even where the methods agree. A rule that we built on such steps called 22 of 50 published cases of selective deposition rightly (44%), where always saying “no selectivity” gets 25."], "members": [{"member": "bare Cu(111)", "note": "PhNMe₂ → C₈H₁₀N* + H*, by C–H scission.", "r²SCAN+rVV10": -0.15, "rev-vdW-DF2": 0.16, "optB88-vdW": 0.08}, {"member": "bare Mo(110)", "note": "PhNMe₂ → C₈H₁₀N* + H*, by C–H scission.", "r²SCAN+rVV10": -2.71, "rev-vdW-DF2": -2.34, "optB88-vdW": -2.04}, {"member": "bare Ru(0001)", "note": "PhNMe₂ → C₈H₁₀N* + H*, by C–H scission.", "r²SCAN+rVV10": -2.87, "rev-vdW-DF2": -2.39, "optB88-vdW": -2.04}, {"member": "bare TiN(100)", "note": "PhNMe₂ → C₈H₁₀N* + H*, by C–H scission, on the face's metal atoms. Another reaction is quicker, but mostly turns back (PhNMe₂ → C₈H₁₀N* + H*, by C–H scission, with the H going to the face's N).", "r²SCAN+rVV10": 0.19, "rev-vdW-DF2": 0.5, "optB88-vdW": 0.28}, {"member": "bare W(110)", "note": "PhNMe₂ → C₈H₁₀N* + H*, by C–H scission.", "r²SCAN+rVV10": -2.96, "rev-vdW-DF2": -2.46, "optB88-vdW": -2.09}], "agreement": {"margin": 0.03, "all methods": {"on_each_member's_sign": {"agree": 4, "disagree": 1}, "on_each_pair's_order": {"agree": 9, "disagree": 0, "too_close_to_tell": 1}}, "rev-vdW-DF2 against r²SCAN+rVV10": {"on_each_member's_sign": {"agree": 4, "disagree": 1}, "on_each_pair's_order": {"agree": 10, "disagree": 0}, "mean_difference": 0.394, "mean_absolute_difference_as_percent_of_the_mean_size": 22.2, "mean_absolute_difference_in_changes_between_members_as_percent_of_their_mean_size": 6.1}, "optB88-vdW against r²SCAN+rVV10": {"on_each_member's_sign": {"agree": 4, "disagree": 1}, "on_each_pair's_order": {"agree": 9, "disagree": 0, "too_close_to_tell": 1}, "mean_difference": 0.538, "mean_absolute_difference_as_percent_of_the_mean_size": 30.3, "mean_absolute_difference_in_changes_between_members_as_percent_of_their_mean_size": 23.9}}}, {"quantity": "the fastest reaction's barrier from the bound molecule, in eV", "methods_and_checks": ["Plane-wave PAW DFT on slabs in the DFT code. Learned potentials proposed the structures, r²SCAN+rVV10 converged them, and any other method is a single point on those. Energies have no zero-point terms. The fastest of the searched reactions is taken for each member, by transition-state theory at 250 °C and 10 Pa, so its sort can change along the series. No rate can exceed the gas's collisions with a site. A star marks what is bound to the surface, and an amorphous face is one small patch, whose sites may not be typical. A product can fall back until its by-product leaves, or until a further step uses it up, which is assumed to take a second. An H atom that splits off an arriving molecule on a metal is assumed not to return. This method's transition states missed our check against measurements: r²SCAN+rVV10 put 18 of 19, mostly of small molecules on silicon and metals, lower against the gas than experiments do, and was off by 0.38 eV on average (76% of their mean size, or 3.7 decades in a rate at 250 °C), and rev-vdW-DF2 by 0.30 eV (59%). A second check judged r²SCAN+rVV10's mean errors by pass marks that we fixed beforehand. Its measurements are mostly of small molecules, and its desorptions mostly of weakly bound ones, near 200 K. The 55 free-energy barriers to desorption from metals were 22% off, mostly too high, which passes, but is no better than guessing one value for all (rev-vdW-DF2 was 30% off, mostly too low, and misses). Without Au and Ag r²SCAN+rVV10's error is 32%, which would miss. The 31 on bare oxides and graphite were 18% off, which passes (rev-vdW-DF2 was 29% off, and misses). The 20 prefactors of desorption were 1.5 decades off, mostly too high, which only just passes, but is no better than guessing one value for all. The 16 free-energy barriers to a first reaction on metals were 26% off, mostly too low, which misses (rev-vdW-DF2 was 26% off, mostly too low, and misses). The 14 free-energy barriers to a layer's decomposition on metals were 51% off, mostly too high, which misses, and is no better than guessing one value for all (rev-vdW-DF2 was 50% off, and misses). The worst was four times too high, in a perfect layer that left its fragments no free site, and 3 more layers gave no value. The 10 chances that a precursor reacts at a collision were 4.2 decades off, too high in 8, which misses, and is no better than guessing one value for all (rev-vdW-DF2 was 4.0 decades off, too high in 8, and misses). About half of those references are our estimates from the dose that saturates a face, whereas the calculation is for its best site. The 12 chances that H₂ or CH₄ reacts at a collision with a metal were 1.6 decades off, too high in 12, which passes (rev-vdW-DF2 was 1.0 decades off, too high in 10, and passes). The 43 full layers' densities were 27% off, which misses. On metals the outcome was right for 42 of 43 molecules that react on heating, and 18 of 27 that leave whole, which misses. Another 5 of its slowest cases hadn't ended. No rate was checked for a precursor of Mo, Ru or Hf, on a native oxide, or for any precursor on a layer. These are calculated steps on ideal slabs, and no forecast of whether or where a film grows, even where the methods agree. A rule that we built on such steps called 22 of 50 published cases of selective deposition rightly (44%), where always saying “no selectivity” gets 25."], "members": [{"member": "bare Cu(111)", "note": "PhNMe₂ → C₈H₁₀N* + H*, by C–H scission.", "r²SCAN+rVV10": 1.17, "rev-vdW-DF2": 1.12, "optB88-vdW": 1.17}, {"member": "bare Mo(110)", "note": "PhNMe₂ → C₈H₁₀N* + H*, by C–H scission.", "r²SCAN+rVV10": 0.87, "rev-vdW-DF2": 0.88, "optB88-vdW": 1.0}, {"member": "bare Ru(0001)", "note": "PhNMe₂ → C₈H₁₀N* + H*, by C–H scission.", "r²SCAN+rVV10": 0.75, "rev-vdW-DF2": 0.73, "optB88-vdW": 0.82}, {"member": "bare TiN(100)", "note": "PhNMe₂ → C₈H₁₀N* + H*, by C–H scission, on the face's metal atoms. Another reaction is quicker, but mostly turns back (PhNMe₂ → C₈H₁₀N* + H*, by C–H scission, with the H going to the face's N).", "r²SCAN+rVV10": 1.63, "rev-vdW-DF2": 1.7, "optB88-vdW": 1.69}, {"member": "bare W(110)", "note": "PhNMe₂ → C₈H₁₀N* + H*, by C–H scission.", "r²SCAN+rVV10": 0.83, "rev-vdW-DF2": 0.8, "optB88-vdW": 0.9}], "agreement": {"margin": 0.03, "all methods": {"on_each_member's_sign": {"agree": 5, "disagree": 0}, "on_each_pair's_order": {"agree": 10, "disagree": 0}}, "rev-vdW-DF2 against r²SCAN+rVV10": {"on_each_member's_sign": {"agree": 5, "disagree": 0}, "on_each_pair's_order": {"agree": 10, "disagree": 0}, "mean_difference": -0.004, "mean_absolute_difference_as_percent_of_the_mean_size": 3.4, "mean_absolute_difference_in_changes_between_members_as_percent_of_their_mean_size": 13.3}, "optB88-vdW against r²SCAN+rVV10": {"on_each_member's_sign": {"agree": 5, "disagree": 0}, "on_each_pair's_order": {"agree": 10, "disagree": 0}, "mean_difference": 0.066, "mean_absolute_difference_as_percent_of_the_mean_size": 6.3, "mean_absolute_difference_in_changes_between_members_as_percent_of_their_mean_size": 12.9}}}, {"quantity": "the fastest reaction's effective free-energy barrier G at 250 °C and 10 Pa, in eV, such that its rate for a site is (kT/h) exp(−G/kT)", "methods_and_checks": ["Plane-wave PAW DFT on slabs in the DFT code. Learned potentials proposed the structures, r²SCAN+rVV10 converged them, and any other method is a single point on those. Energies have no zero-point terms. The fastest of the searched reactions is taken for each member, by transition-state theory at 250 °C and 10 Pa, so its sort can change along the series. No rate can exceed the gas's collisions with a site. A star marks what is bound to the surface, and an amorphous face is one small patch, whose sites may not be typical. A product can fall back until its by-product leaves, or until a further step uses it up, which is assumed to take a second. An H atom that splits off an arriving molecule on a metal is assumed not to return. This method's transition states missed our check against measurements: r²SCAN+rVV10 put 18 of 19, mostly of small molecules on silicon and metals, lower against the gas than experiments do, and was off by 0.38 eV on average (76% of their mean size, or 3.7 decades in a rate at 250 °C), and rev-vdW-DF2 by 0.30 eV (59%). A second check judged r²SCAN+rVV10's mean errors by pass marks that we fixed beforehand. Its measurements are mostly of small molecules, and its desorptions mostly of weakly bound ones, near 200 K. The 55 free-energy barriers to desorption from metals were 22% off, mostly too high, which passes, but is no better than guessing one value for all (rev-vdW-DF2 was 30% off, mostly too low, and misses). Without Au and Ag r²SCAN+rVV10's error is 32%, which would miss. The 31 on bare oxides and graphite were 18% off, which passes (rev-vdW-DF2 was 29% off, and misses). The 20 prefactors of desorption were 1.5 decades off, mostly too high, which only just passes, but is no better than guessing one value for all. The 16 free-energy barriers to a first reaction on metals were 26% off, mostly too low, which misses (rev-vdW-DF2 was 26% off, mostly too low, and misses). The 14 free-energy barriers to a layer's decomposition on metals were 51% off, mostly too high, which misses, and is no better than guessing one value for all (rev-vdW-DF2 was 50% off, and misses). The worst was four times too high, in a perfect layer that left its fragments no free site, and 3 more layers gave no value. The 10 chances that a precursor reacts at a collision were 4.2 decades off, too high in 8, which misses, and is no better than guessing one value for all (rev-vdW-DF2 was 4.0 decades off, too high in 8, and misses). About half of those references are our estimates from the dose that saturates a face, whereas the calculation is for its best site. The 12 chances that H₂ or CH₄ reacts at a collision with a metal were 1.6 decades off, too high in 12, which passes (rev-vdW-DF2 was 1.0 decades off, too high in 10, and passes). The 43 full layers' densities were 27% off, which misses. On metals the outcome was right for 42 of 43 molecules that react on heating, and 18 of 27 that leave whole, which misses. Another 5 of its slowest cases hadn't ended. No rate was checked for a precursor of Mo, Ru or Hf, on a native oxide, or for any precursor on a layer. These are calculated steps on ideal slabs, and no forecast of whether or where a film grows, even where the methods agree. A rule that we built on such steps called 22 of 50 published cases of selective deposition rightly (44%), where always saying “no selectivity” gets 25."], "members": [{"member": "bare Cu(111)", "note": "PhNMe₂ → C₈H₁₀N* + H*, by C–H scission. In r²SCAN+rVV10 that rate is 10^1.5 s⁻¹. By r²SCAN+rVV10 at 250 °C its H could return within a second, so its rate holds only if that H is carried off.", "r²SCAN+rVV10": 1.19, "rev-vdW-DF2": 1.5, "optB88-vdW": 1.41}, {"member": "bare Mo(110)", "note": "PhNMe₂ → C₈H₁₀N* + H*, by C–H scission. In r²SCAN+rVV10 that rate is 10^4.3 s⁻¹. Even unreacted, the molecule stays bound for over a second.", "r²SCAN+rVV10": 0.91, "rev-vdW-DF2": 0.91, "optB88-vdW": 0.91}, {"member": "bare Ru(0001)", "note": "PhNMe₂ → C₈H₁₀N* + H*, by C–H scission. In r²SCAN+rVV10 that rate is 10^4.3 s⁻¹. By r²SCAN+rVV10 at 250 °C its H could return within a second, so its rate holds only if that H is carried off. Even unreacted, the molecule stays bound for over a second.", "r²SCAN+rVV10": 0.9, "rev-vdW-DF2": 0.9, "optB88-vdW": 0.91}, {"member": "bare TiN(100)", "note": "PhNMe₂ → C₈H₁₀N* + H*, by C–H scission, on the face's metal atoms. Another reaction is quicker, but mostly turns back (PhNMe₂ → C₈H₁₀N* + H*, by C–H scission, with the H going to the face's N). No value is given, since a reaction is crossed far faster than any lasts, so that the rate would rest on what happens next."}, {"member": "bare W(110)", "note": "PhNMe₂ → C₈H₁₀N* + H*, by C–H scission. In r²SCAN+rVV10 that rate is 10^4.3 s⁻¹. Even unreacted, the molecule stays bound for over a second.", "r²SCAN+rVV10": 0.91, "rev-vdW-DF2": 0.91, "optB88-vdW": 0.91}], "agreement": {"margin": 0.05, "all methods": {"on_each_member's_sign": {"agree": 4, "disagree": 0}, "on_each_pair's_order": {"agree": 3, "disagree": 0, "too_close_to_tell": 3}}, "rev-vdW-DF2 against r²SCAN+rVV10": {"on_each_member's_sign": {"agree": 4, "disagree": 0}, "on_each_pair's_order": {"agree": 3, "disagree": 0, "too_close_to_tell": 3}, "mean_difference": 0.0775, "mean_absolute_difference_as_percent_of_the_mean_size": 7.9, "mean_absolute_difference_in_changes_between_members_as_percent_of_their_mean_size": 106.9}, "optB88-vdW against r²SCAN+rVV10": {"on_each_member's_sign": {"agree": 4, "disagree": 0}, "on_each_pair's_order": {"agree": 3, "disagree": 0, "too_close_to_tell": 3}, "mean_difference": 0.0575, "mean_absolute_difference_as_percent_of_the_mean_size": 5.9, "mean_absolute_difference_in_changes_between_members_as_percent_of_their_mean_size": 77.0}}}]}